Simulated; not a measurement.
{"formula": "Y3Fe4Al2", "space_group": "P-1", "property": "relaxed structure and formation energy", "method": {"name": "r²SCAN", "program": "dft", "known_error": "On magnetic metals in our tests, it missed measured formation enthalpies by 0.08 eV per atom and volumes by 2% on average. Its competing phases and elements may have used any of our builds. Put on one zero, their energies agreed within 0.13 meV per atom in nine of ten, but about one magnetic run in fifty ended in another state."}, "notes": ["A learned potential took the relaxation's first steps, and DFT finished it. No distortion of lower symmetry was looked for, except any that an order of spins or orbitals brings, so the crystal may be unstable against one.", "The hull is built from a list of measured and predicted phases of these elements, in the same method. Most of those were relaxed by a learned potential and then loosely by DFT, which in a few left the potential's cell as it was.", "In our tests the cohesive energies of 22 transition metals missed by 0.4 eV per atom on average, and a compound carries its elements' errors in proportion.", "The states at the Fermi level are averaged over about 0.1 eV.", "A label such as Y1 counts that element's sites, in the structure's order.", "The formation energy is relative to hcp Y (ferromagnetic in r²SCAN, unlike the real metal; the moments lower that metal by about 40 meV per Y atom), ferromagnetic bcc Fe and fcc Al.", "Our list of phases has no other structure of this formula, so none was compared.", "The relaxed crystal is itself among the listed phases, one from the Materials Project.", "r²SCAN puts the magnetic metals Cr, Fe and Co too low in energy beside many of their compounds, so one that has been made can seem unstable, most of all where that element is among its competing phases. In our tests, the formation energies of CoSb, Co₂P, Zr₂Co, HfCo₂, FeGe, FeSi and Cr₃Si lay about 0.1 to 0.2 eV per atom above measured ones, but those of Pt's alloys with Cr or Fe (CrPt₃, FePt, FePt₃ and Fe₃Pt) lay about as far below.", "r²SCAN can give a metal moments that are too large, or that the real one lacks, and can choose the wrong order."], "values": {"formation_energy_eV_per_atom": -0.168, "energy_above_hull_meV_per_atom": 54, "cohesive_energy_eV_per_atom": 4.41, "band_gap_eV": 0.0, "states_at_fermi_level_per_eV_per_atom": 0.68, "unenhanced_sommerfeld_coefficient_mJ_per_K2_per_mol_of_atoms": 1.59, "density_g_per_cm3": 5.6, "volume_Å3_per_atom": 17.94, "magnetic_order": "antiferromagnetic", "kind_of_order_is_decided_in_this_method": true, "net_moment_μB_per_formula_unit": 0.0, "dimensions_of_bonding": 3, "is_polar": false, "nearest_neighbours_Å": {"Fe–Fe": 2.56, "Fe–Al": 2.63, "Y–Fe": 3.06}, "neighbours": {"Y1": "8 Fe at 3.08 to 3.22 Å, 4 Al at 3.10 to 3.17 Å and 4 Y at 3.23 to 3.31 Å", "Y2": "9 Fe at 3.08 to 3.17 Å, 3 Al (1 at 3.10, 1 at 3.13 and 1 at 3.14 Å) and 4 Y at 3.22 to 3.30 Å", "Y3": "7 Fe at 3.06 to 3.23 Å, 5 Al at 3.11 to 3.19 Å and 4 Y at 3.24 to 3.33 Å", "Fe1": "4 Al at 2.68 Å, 2 Fe at 2.71 Å and 6 Y (4 at 3.12 and 2 at 3.22 Å) [icosahedron]", "Fe2, Fe4 and Fe5": "2 Al at 2.64 to 2.70 Å, 4 Fe at 2.56 to 2.68 Å and 6 Y at 3.06 to 3.17 Å [icosahedron]", "Fe3": "3 Fe (1 at 2.56, 1 at 2.61 and 1 at 2.71 Å), 3 Al (1 at 2.63, 1 at 2.71 and 1 at 2.74 Å) and 6 Y at 3.08 to 3.23 Å [icosahedron]", "Al1 and Al2": "4 Fe at 2.68 to 2.74 Å, 2 Al at 2.69 Å and 6 Y at 3.12 to 3.19 Å [icosahedron]", "Al3": "6 Fe at 2.63 to 2.70 Å and 6 Y at 3.10 to 3.14 Å [icosahedron]"}, "lowest_mixture_of_other_formulas": [{"formula": "Y3Al2", "space_group": "I4/mcm", "share_of_atoms": 0.556, "formation_energy_eV_per_atom": -0.4, "structure_is_by_analogy": true}, {"formula": "Fe", "share_of_atoms": 0.444}], "energy_above_that_mixture_meV_per_atom": 54}, "structure": {"cell": {"a": 5.351, "b": 5.353, "c": 12.957, "alpha": 89.99, "beta": 89.87, "gamma": 60.44}, "sites": [["Y", "2i", 0.1576, 0.1691, 0.7892], ["Y", "2i", 0.1631, 0.1725, 0.5398], ["Y", "2i", 0.4918, 0.5114, 0.8714], ["Fe", "1a", 0, 0, 0], ["Fe", "1h", 0.5, 0.5, 0.5], ["Fe", "2i", 0.1588, 0.1718, 0.1728], ["Fe", "2i", 0.1639, 0.6682, 0.6669], ["Fe", "2i", 0.3363, 0.3319, 0.3335], ["Al", "1c", 0, 0.5, 0], ["Al", "1d", 0.5, 0, 0], ["Al", "2i", 0.3372, 0.8316, 0.3345]], "relaxed_in": "r²SCAN", "before_relaxation": {"source": "a calculated one from the Materials Project", "space_group": "P-1", "cell": {"a": 5.265, "b": 5.305, "c": 12.788, "alpha": 89.97, "beta": 89.49, "gamma": 61.11}, "sites": [["Y", "2i", 0.1627, 0.1579, 0.7895], ["Y", "2i", 0.1635, 0.1758, 0.5386], ["Y", "2i", 0.4967, 0.5081, 0.8694], ["Fe", "1a", 0, 0, 0], ["Fe", "1h", 0.5, 0.5, 0.5], ["Fe", "2i", 0.153, 0.1755, 0.1731], ["Fe", "2i", 0.1651, 0.6658, 0.6656], ["Fe", "2i", 0.332, 0.335, 0.3339], ["Al", "1c", 0, 0.5, 0], ["Al", "1d", 0.5, 0, 0], ["Al", "2i", 0.3367, 0.8314, 0.3352]]}}, "run_times": {"relaxation_and_ground_state": ["The learned potential PET-OMat, first guess at the structure, which DFT may not use (18 atoms): 8 s on 4 vCPUs (AMD EPYC).", "r²SCAN single point, 2 runs (18 atoms, spin-polarised): 2.5 min (40 k-points) and 7.2 min (192 k-points, light settings) on 4 vCPUs (Intel Xeon 6975P-C).", "r²SCAN relaxation, 2 runs (spin-polarised): 6 s (36 atoms, 72 k-points, 5 steps) and 8 s (18 atoms, 140 k-points, 7 steps) on one H100 GPU.", "r²SCAN relaxation (18 atoms, 140 k-points, spin-polarised, 7 steps): 1.8 min on 16 vCPUs (Intel Xeon).", "r²SCAN single point, 17 runs (18 atoms, 192 k-points, light settings): from 29 s to 6.7 min (spin-polarised) on 4 vCPUs, summing to 56 min.", "r²SCAN single point, 14 runs (spin-polarised): from 36 s to 7.2 min (both of those: 36 atoms, 96 k-points, light settings) on 16 vCPUs, summing to 24 min.", "r²SCAN single point, 16 runs (spin-polarised): from 4 s to 8 s (both of those: 36 atoms, 96 k-points, light settings) on one H100 GPU, summing to 78 s.", "r²SCAN single point with band energies (36 atoms, 180 k-points, bands at 214 k-points, spin-polarised): 5.1 min on 16 vCPUs (Intel Xeon).", "Together these used 13 vCPU-hours and 92 s of an H100."]}}